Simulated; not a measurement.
{"formula": "Cr5Rh", "space_group": "Cmmm", "property": "orbital make-up of the electronic states", "method": {"name": "r²SCAN, with Löwdin's projections of the states", "program": "our DFT code", "known_error": "In our tests on 61 crystals, our DFT code and VASP agreed within 0.05 eV on a centre and 1 point on a share nine times in ten, but another choice of orbitals often changes a share by 10 to 60% of itself, and typically moves a centre by 0.1 eV, or by 0.3 for an early metal's d and 0.7 for a metal's p."}, "notes": ["Our DFT code projects the states on free atoms' orbitals, made orthogonal by Löwdin's method, and our own script averages over energy, so counts and shares are approximate.", "A shell's centre is the mean energy of the middle 80% of its filled states, over all its element's atoms, and its marks are the means around their 10% and 90% points. Its count includes its share of the bonds, so a formally empty shell has one too.", "Energies are from the Fermi level, and states are counted down to −12 eV, or −17 for Cr 3d. A shell may have gaps between its marks, so its centre is a mean and needn't be a level. Weight in a distant band can pull a mark far out, and the centre too.", "Densities of states are of both spins, and are converged to about 5%, except beside narrow peaks and in dips. Those at the Fermi level are averaged over about 0.1 eV, so beside a steep edge they take in its tail.", "The rest of the states lies in shells that aren't named, such as most elements' outer s, or in no orbital, as between the atoms. Most metals' empty p shells aren't projected on, so their neighbours' counts and shares take in part of that weight.", "The remaining notes are on the crystal's structure and ground state.", "r²SCAN puts the magnetic metals Cr, Fe and Co too low in energy beside many of their compounds, so one that has been made can seem unstable, most of all where that element is among its competing phases.", "r²SCAN can give a metal moments that are too large, or that the real one lacks, and can choose the wrong order.", "r²SCAN's large moments on Cr made several metals' volumes over 5% too large in our tests."], "values": {"filled_shells": {"Cr 3d": {"electrons_per_atom": 5.0, "centre_eV": -2.31, "lower_mark_eV": -4.0, "upper_mark_eV": -0.9}, "Rh 4d": {"electrons_per_atom": 8.3, "centre_eV": -3.1, "lower_mark_eV": -4.6, "upper_mark_eV": -0.9}}, "states_at_the_fermi_level_per_eV_per_atom": 0.57, "mean_states_per_eV_per_atom_in_ranges_from_the_fermi_level": {"−1.5 to 0 eV": 0.9, "−0.3 to 0 eV": 0.72, "0 to 0.3 eV": 0.5, "0 to 1.5 eV": 0.79}, "shares_at_the_fermi_level_percent": {"Cr 3d": 66, "Rh 4d": 22, "the rest": 12}, "states_at_the_fermi_level_per_eV_per_atom_of_its_element": {"Cr 3d": 0.45, "Rh 4d": 0.75}}, "structure": {"cell": {"a": 4.223, "b": 12.635, "c": 3.006}, "sites": [["Cr", "2a", 0, 0, 0], ["Cr", "4i", 0, 0.3301, 0], ["Cr", "4j", 0, 0.1651, 0.5], ["Rh", "2c", 0.5, 0, 0.5]], "relaxed_in": "r²SCAN", "starting_structure": "a calculated one from the Alexandria database"}, "ground_state": {"method": "r²SCAN", "program": "our DFT code", "energy_above_hull_meV_per_atom": 54, "magnetic_order": "ferrimagnetic"}, "notes_on_the_results": {"notes": ["Within 1.5 eV of the Fermi level the density of states, per eV and atom and averaged over about 0.1 eV, is highest (1.77) at the lower end of that range. Within 1.5 eV of the Fermi level it is lowest (0.38) at +0.40 eV."]}, "run_times": {"this_property": ["Our DFT code, r²SCAN single point with density of states (6 atoms, 972 k-points, 5,632-point k-mesh for the density of states, spin-polarised): 63 s on 16 vCPUs (Intel Xeon)."]}}